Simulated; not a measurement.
{"formula": "Sr2Ir2Zn", "space_group": "Immm", "property": "Bader charges", "method": {"name": "r²SCAN, with Bader's analysis of the density", "program": "our DFT code", "known_error": "In our tests on over 100 crystals, our DFT code's and VASP's mean charges of an element differed by 0.01 e in the median, and by about 0.3 e at most, in perchlorates, where our DFT code's match a calculation with all the electrons."}, "notes": ["A Bader charge is not an oxidation state: in a salt it's usually smaller, and in an alloy it also counts how the atoms share the space.", "Our own script averages the atoms' charges, and gives any maximum of the density on a bond between two like atoms of a non-metal or metalloid to those atoms.", "Electrons between the atoms, as in an electride, count as an atom's unless the density has a maximum there.", "The values leave out spin–orbit coupling.", "The remaining notes are on the crystal's structure and ground state.", "The magnetic orders were compared without spin–orbit coupling, which is strong on Ir, and can change which is lowest."], "caution": "The crystal's structure or ground state is in some doubt; see the notes after the results.", "values": {"mean_charges_e": {"Sr": 1.3, "Ir": -1.31, "Zn": 0.02}, "mean_basin_volumes_Å3": {"Sr": 19.1, "Ir": 28.5, "Zn": 18.7}}, "structure": {"cell": {"a": 4.42, "b": 5.356, "c": 9.619}, "sites": [["Sr", "4i", 0, 0, 0.3052], ["Ir", "4g", 0, 0.2609, 0], ["Zn", "2b", 0, 0.5, 0.5]], "relaxed_in": "r²SCAN", "starting_structure": "a calculated one from the Alexandria database"}, "ground_state": {"method": "r²SCAN", "program": "our DFT code", "energy_above_hull_meV_per_atom": 14, "magnetic_order": "ferromagnetic", "kind_of_order_is_decided_in_this_method": false}, "notes_on_the_results": {"notes": ["The remaining notes are on the crystal's structure and ground state.", "The magnetic order is undecided, since the lowest states are too close to rank with confidence. DFT often gives a metal weak moments that the real one lacks, so this one's may not be real.", "Spin–orbit coupling takes the ground state's largest spin moment from 0.40 to 0.19 μB."]}, "run_times": {"this_property": ["Our DFT code, r²SCAN single point with Bader charges (5 atoms, 960 k-points, spin-polarised): 1.9 min on 4 vCPUs (AMD EPYC)."]}}